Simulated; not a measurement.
{"formula": "BeZnGe2As4", "space_group": "I-42m", "property": "phonon spectrum", "method": {"name": "harmonic phonons by finite displacements in r²SCAN", "program": "The DFT code for the forces and phonopy 4.13 for the interpolation, with our own scripts for the force constants and sums", "known_error": "In our tests on crystals that r²SCAN makes metals without moments, the entropy at 298 K was typically 2% from the measured one and at worst 13% too low (13 crystals), the highest optical frequency at Γ, without any longitudinal shift, typically 4% and at worst 14% (14), and the zone's boundary wasn't tested."}, "notes": ["The force constants are from frozen waves at 4 distinct wavevectors, on a superlattice that is at least 11 Å across.", "The electrons are smeared by 0.15 eV, which weakens any anomaly that comes from the Fermi surface.", "The sums over the modes are given whether or not the crystal survives to each temperature, and leave out anharmonicity, thermal expansion and the electrons' part.", "The k-points can move a metal's low modes far: in our tests a denser mesh raised one by half in one metal, and made a large imaginary one real in another.", "An instability that the Fermi surface causes between the calculated wavevectors could be missed, as could a weak one to a uniform strain.", "The Debye temperature is that of a Debye spectrum with the same mean frequency, and can lie far from the usual one, which rests on the sound waves.", "The dispersion's lines are in the reciprocal axes of the conventional cell, and run from Γ up to the wave that doubles the primitive cell. A point with * is interpolated, which is least sure for the lowest branches, and can make a real mode imaginary.", "Wavevectors q are in the reciprocal axes of the conventional cell."], "caution": "Some of these results are doubtful; see the notes after them.", "values": {"has_imaginary_modes": false, "highest_frequency_cm-1": 532, "optical_frequencies_at_gamma_cm-1": [87, 87, 113, 120, 136, 136, 192, 202, 223, 223, 224, 238, 248, 248, 257, 257, 263, 291, 488, 521, 521], "frequencies_at_zone_boundary_cm-1": {"q = (1/2, 1/2, 0)": [64, 67, 68, 77, 82, 85, 113, 129, 162, 179, 212, 220, 236, 238, 239, 242, 252, 255, 260, 275, 284, 491, 521, 532], "q = (0, 0, 1)": [74, 74, 77, 77, 86, 96, 108, 108, 122, 172, 213, 231, 236, 241, 241, 250, 250, 253, 255, 255, 304, 496, 529, 529], "q = (1/2, 0, 1/2)": [76, 81, 94, 94, 101, 113, 128, 132, 137, 161, 188, 193, 215, 244, 244, 253, 258, 261, 262, 263, 264, 478, 526, 526]}, "dispersion_cm-1": {"(ζ, 0, 0)": {"ζ = 0": [0, 0, 0, 88, 88, 113, 120, 136, 136, 192, 202, 223, 223, 224, 238, 248, 248, 257, 257, 263, 291, 488, 521, 521], "ζ = 1/4*": [44, 52, 69, 93, 97, 107, 112, 135, 138, 186, 193, 209, 219, 233, 243, 248, 252, 257, 261, 264, 279, 482, 523, 523], "ζ = 1/2*": [75, 82, 85, 95, 110, 122, 122, 125, 135, 173, 176, 195, 215, 243, 251, 251, 255, 261, 261, 263, 264, 478, 526, 526], "ζ = 3/4*": [80, 82, 87, 89, 91, 102, 111, 115, 137, 171, 192, 209, 226, 243, 250, 252, 254, 255, 257, 260, 289, 488, 528, 529], "ζ = 1": [74, 74, 77, 77, 86, 96, 108, 108, 122, 172, 213, 231, 236, 241, 241, 250, 250, 253, 255, 255, 304, 496, 529, 529]}, "(ζ, ζ, 0)": {"ζ = 0": [0, 0, 0, 88, 88, 113, 120, 136, 136, 192, 202, 223, 223, 224, 238, 248, 248, 257, 257, 263, 291, 488, 521, 521], "ζ = 1/8*": [28, 33, 54, 87, 97, 108, 114, 134, 139, 190, 198, 215, 225, 227, 240, 249, 251, 257, 259, 264, 285, 485, 522, 523], "ζ = 1/4*": [52, 66, 82, 91, 98, 102, 114, 116, 140, 196, 196, 201, 227, 233, 244, 249, 253, 257, 257, 264, 280, 483, 522, 526], "ζ = 3/8*": [69, 71, 80, 82, 84, 93, 102, 133, 146, 189, 207, 209, 233, 238, 241, 249, 252, 256, 261, 268, 282, 487, 522, 531], "ζ = 1/2": [64, 67, 68, 77, 82, 85, 113, 129, 162, 179, 212, 220, 236, 238, 239, 242, 252, 255, 260, 275, 284, 491, 521, 532]}, "(0, 0, ζ)": {"ζ = 0": [0, 0, 0, 88, 88, 113, 120, 136, 136, 192, 202, 223, 223, 224, 238, 248, 248, 257, 257, 263, 291, 488, 521, 521], "ζ = 1/4*": [22, 22, 37, 88, 88, 109, 117, 132, 132, 195, 205, 218, 227, 227, 240, 248, 248, 257, 257, 262, 293, 489, 523, 523], "ζ = 1/2*": [44, 44, 71, 87, 87, 99, 111, 122, 122, 200, 202, 216, 234, 234, 241, 249, 249, 256, 256, 259, 298, 492, 525, 525], "ζ = 3/4*": [62, 62, 83, 83, 90, 94, 112, 112, 112, 183, 210, 225, 239, 239, 239, 249, 249, 255, 256, 256, 302, 495, 528, 528], "ζ = 1": [74, 74, 77, 77, 86, 96, 108, 108, 122, 172, 213, 231, 236, 241, 241, 250, 250, 253, 255, 255, 304, 496, 529, 529]}}, "density_of_states": {"bin_width_cm-1": 40, "percent_of_modes": [0, 9, 20, 7, 10, 10, 29, 2, 0, 0, 0, 0, 4, 8]}, "mean_frequency_cm-1": 220, "mean_frequency_by_element_cm-1": {"Be": 487, "Zn": 162, "Ge": 190, "As": 182}, "debye_temperature_of_the_mean_frequency_K": 422, "widest_gap_cm-1": 174, "branch_groups": [{"branches": 21, "range_cm-1": [0, 304], "kinetic_energy_percent": {"As": 56, "Ge": 29, "Zn": 14}}, {"branches": 1, "range_cm-1": [478, 496], "kinetic_energy_percent": {"Be": 93}}, {"branches": 2, "range_cm-1": [521, 532], "kinetic_energy_percent": {"Be": 93}}], "zero_point_energy_meV_per_atom": 40.9, "vibrational_free_energy_meV_per_atom": {"50 K": 40, "100 K": 37, "200 K": 21, "298 K": -4, "600 K": -124, "1000 K": -342}, "vibrational_entropy_J_per_K_mol_atoms": {"50 K": 2.8, "100 K": 9.3, "200 K": 20.9, "298 K": 29.3, "600 K": 45.7, "1000 K": 58.2}, "isochoric_heat_capacity_J_per_K_mol_atoms": {"50 K": 5.8, "100 K": 13.2, "200 K": 19.9, "298 K": 22.3, "600 K": 24.2, "1000 K": 24.7}, "isochoric_specific_heat_at_298_K_J_per_g_K": 0.343, "mean_on_site_force_constant_N_per_m": {"Be": 131, "Zn": 122, "Ge": 182, "As": 176}, "rms_displacement_along_one_axis_at_298_K_Å": {"Be": 0.095, "Zn": 0.097, "Ge": 0.083, "As": 0.082}, "rms_displacement_along_one_axis_at_0_K_Å": {"Be": 0.067, "Zn": 0.045, "Ge": 0.04, "As": 0.04}, "rms_displacement_by_axis_at_298_K_Å": {"Be": {"c": 0.095, "perpendicular to c": 0.095}, "Zn": {"c": 0.099, "perpendicular to c": 0.096}, "Ge": {"c": 0.084, "perpendicular to c": 0.082}, "As": {"c": 0.081, "perpendicular to c": 0.082}}}, "structure": {"cell": {"a": 5.536, "c": 10.987}, "sites": [["Be", "2a", 0, 0, 0], ["Zn", "2b", 0, 0, 0.5], ["Ge", "4d", 0, 0.5, 0.25], ["As", "8i", 0.2367, 0.2367, 0.1157]], "relaxed_in": "r²SCAN", "starting_structure": "a calculated one from the Alexandria database"}, "ground_state": {"method": "r²SCAN", "program": "dft", "energy_above_hull_meV_per_atom": 15, "magnetic_order": "none"}, "notes_on_the_results": {"notes": ["The zone's boundary is listed only where a wave doubles the cell. The softest mode there has 54% of its kinetic energy on As, 29% on Ge and 17% on Zn.", "It's calculated as a metal, without LO–TO splitting, so if the real crystal has a gap, the top of each band of modes may be too low.", "The remaining notes are on the crystal's structure and ground state.", "In r²SCAN, a gap as narrow as this crystal's is often half the real one, or less."]}, "run_times": {"this_property": ["r²SCAN single point (8 atoms, 600 k-points): 23 s on 4 vCPUs (AMD EPYC).", "r²SCAN single point, 34 runs: from 21 s (8 atoms, 600 k-points) to 3.5 min (16 atoms, 300 k-points) on 16 vCPUs, summing to 38 min.", "phonopy, phonon spectrum and thermal properties from given force constants (8 atoms): 1 s on 4 vCPUs (AMD EPYC).", "phonopy, phonon density of states from given force constants (8 atoms): 1 s on 4 vCPUs (AMD EPYC).", "phonopy, phonon dispersion from given force constants (8 atoms): 1 s on 4 vCPUs (AMD EPYC).", "Together these used 10 vCPU-hours."]}}